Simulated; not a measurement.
{"formula": "IrPt4Cu3", "space_group": "I4/mmm", "property": "Bader charges", "method": {"name": "r²SCAN, with Bader's analysis of the density", "program": "our DFT code", "known_error": "In our tests on over 100 crystals, our DFT code's and VASP's mean charges of an element differed by 0.01 e in the median, and by about 0.3 e at most, in perchlorates, where our DFT code's match a calculation with all the electrons."}, "notes": ["Sites are numbered by element in the order of the structure's list, and are given only where an element's atoms differ by 0.05 e or more.", "A Bader charge is not an oxidation state: in a salt it's usually smaller, and in an alloy it also counts how the atoms share the space.", "Our own script averages the atoms' charges, and gives any maximum of the density on a bond between two like atoms of a non-metal or metalloid to those atoms.", "Electrons between the atoms, as in an electride, count as an atom's unless the density has a maximum there.", "The values leave out spin–orbit coupling."], "structure": {"cell": {"a": 3.843, "c": 14.961}, "sites": [["Ir", "2a", 0, 0, 0], ["Pt", "8g", 0, 0.5, 0.1264], ["Cu", "2b", 0, 0, 0.5], ["Cu", "4e", 0, 0, 0.2503]], "relaxed_in": "r²SCAN", "starting_structure": "a calculated one from the Alexandria database"}, "values": {"mean_charges_e": {"Ir": 0.04, "Pt": -0.32, "Cu": 0.41}, "charges_of_unlike_sites_e": {"Cu1": 0.49, "Cu2": 0.37}, "mean_basin_volumes_Å3": {"Ir": 15.2, "Pt": 16.3, "Cu": 10.1}}, "ground_state": {"method": "r²SCAN", "program": "our DFT code", "energy_above_hull_meV_per_atom": 50, "magnetic_order": "none"}, "run_times": {"this_property": ["Our DFT code, r²SCAN single point with Bader charges (8 atoms, 800 k-points): 28 s on 4 vCPUs (AMD EPYC)."]}}